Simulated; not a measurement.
{"formula": "Cu2HgI4", "space_group": "I-42m", "property": "phonon spectrum", "method": {"name": "harmonic phonons by finite displacements in r²SCAN+rVV10", "program": "The DFT code for the forces and phonopy 4.13 for the interpolation, with our own scripts for the force constants and sums", "known_error": "In our tests of r²SCAN on insulators without moments, the highest optical frequency at Γ, without any longitudinal shift, was typically 1.3% from the measured one (91 crystals) and the entropy at 298 K 1.2% (62), with nine in ten within about 6 and 4%, but one soft polar mode was 30% too low."}, "notes": ["The force constants are from frozen waves at 4 distinct wavevectors, on a superlattice that is at least 12 Å across.", "The LO–TO splitting is from Born charges and ε∞ found by perturbation theory with r²SCAN.", "The sums over the modes are given whether or not the crystal survives to each temperature, and leave out anharmonicity and thermal expansion.", "An instability between the calculated wavevectors could be missed, as could a weak one to a uniform strain.", "The Debye temperature is that of a Debye spectrum with the same mean frequency, and can lie far from the usual one, which rests on the sound waves.", "The dispersion's lines are in the reciprocal axes of the conventional cell, and run from Γ up to the wave that doubles the primitive cell. A point with * is interpolated, which is least sure for the lowest branches, and can make a real mode imaginary. At ζ = 0 the longitudinal modes have their shift for that direction.", "Wavevectors q are in the reciprocal axes of the conventional cell.", "The values leave out spin–orbit coupling.", "The remaining notes are on the crystal's structure and ground state.", "r²SCAN binds monovalent Cu in halides too weakly against divalent Cu and the metal, by 0.3 to 0.5 eV for each Cu atom in our tests against measurement. So it makes the real CuCl, CuBr and CuI unstable, and halides with less Cu too stable.", "r²SCAN+rVV10 puts Cu's and Ag's filled d levels too high, so such a compound's gap is typically 1 to 2 eV too narrow, and can close.", "With spin–orbit coupling a gap in r²SCAN+rVV10 is usually too narrow, so it needn't be nearer the real one than the gap without."], "structure": {"cell": {"a": 6.03, "c": 12.348}, "sites": [["Cu", "4d", 0, 0.5, 0.25], ["Hg", "2a", 0, 0, 0], ["I", "8i", 0.2273, 0.2273, 0.3692]], "relaxed_in": "r²SCAN+rVV10", "starting_structure": "a measured one from the Crystallography Open Database"}, "values": {"has_imaginary_modes": false, "highest_frequency_cm-1": 145, "optical_frequencies_at_gamma_cm-1": [36, 36, 52, 52, 52, 56, 90, 115, 115, 121, 125, 128, 131, 135, 135, 138, 138, 145], "frequencies_at_zone_boundary_cm-1": {"q = (1/2, 1/2, 0)": [22, 25, 30, 31, 33, 40, 48, 57, 63, 101, 103, 117, 124, 126, 126, 134, 135, 136, 136, 141, 143], "q = (0, 0, 1)": [22, 22, 36, 36, 41, 48, 49, 50, 50, 89, 118, 118, 118, 125, 134, 134, 135, 136, 136, 139, 142], "q = (1/2, 0, 1/2)": [26, 28, 32, 45, 48, 49, 50, 55, 58, 93, 101, 114, 120, 130, 131, 132, 132, 139, 139, 142, 144]}, "dispersion_cm-1": {"(ζ, 0, 0)": {"ζ = 0": [0, 0, 0, 36, 37, 52, 52, 53, 56, 90, 115, 121, 125, 125, 128, 131, 135, 136, 138, 142, 145], "ζ = 1/4*": [17, 21, 28, 40, 41, 49, 50, 52, 57, 90, 108, 119, 122, 128, 130, 130, 134, 136, 139, 143, 144], "ζ = 1/2*": [26, 27, 30, 45, 48, 51, 53, 53, 57, 95, 98, 115, 120, 130, 132, 132, 132, 138, 140, 142, 143], "ζ = 3/4*": [27, 28, 32, 39, 44, 48, 48, 54, 57, 90, 109, 117, 119, 127, 132, 134, 135, 138, 139, 140, 141], "ζ = 1": [22, 22, 36, 36, 41, 48, 49, 50, 50, 89, 118, 118, 118, 125, 134, 134, 135, 136, 136, 139, 142]}, "(ζ, ζ, 0)": {"ζ = 0": [0, 0, 0, 36, 37, 52, 52, 53, 56, 90, 115, 121, 125, 125, 128, 131, 135, 136, 138, 142, 145], "ζ = 1/8*": [11, 15, 24, 36, 41, 50, 50, 54, 56, 90, 110, 121, 123, 127, 129, 130, 135, 136, 138, 142, 144], "ζ = 1/4*": [19, 28, 31, 35, 46, 48, 52, 52, 56, 92, 105, 119, 124, 125, 131, 132, 135, 136, 138, 143, 143], "ζ = 3/8*": [22, 26, 32, 33, 39, 43, 47, 57, 61, 98, 103, 118, 123, 126, 129, 134, 135, 136, 137, 141, 143], "ζ = 1/2": [22, 25, 30, 31, 33, 40, 48, 57, 63, 101, 103, 117, 124, 126, 126, 134, 135, 136, 136, 141, 143]}, "(0, 0, ζ)": {"ζ = 0": [0, 0, 0, 36, 36, 52, 52, 56, 58, 90, 115, 115, 121, 125, 130, 135, 135, 138, 138, 141, 145], "ζ = 1/4*": [9, 9, 15, 36, 36, 52, 52, 55, 56, 90, 115, 115, 121, 123, 131, 135, 135, 138, 138, 141, 144], "ζ = 1/2*": [17, 17, 28, 35, 35, 51, 51, 52, 53, 90, 116, 116, 121, 123, 133, 134, 134, 137, 137, 140, 143], "ζ = 3/4*": [21, 21, 36, 36, 37, 50, 50, 50, 50, 90, 117, 117, 119, 125, 134, 134, 135, 137, 137, 139, 142], "ζ = 1": [22, 22, 36, 36, 41, 48, 49, 50, 50, 89, 118, 118, 118, 125, 134, 134, 135, 136, 136, 139, 142]}}, "density_of_states": {"bin_width_cm-1": 10, "percent_of_modes": [0, 1, 9, 8, 13, 10, 2, 0, 0, 4, 4, 6, 11, 23, 9]}, "mean_frequency_cm-1": 90, "mean_frequency_by_element_cm-1": {"Cu": 104, "Hg": 60, "I": 91}, "debye_temperature_of_the_mean_frequency_K": 173, "widest_gap_cm-1": 23, "branch_groups": [{"branches": 9, "range_cm-1": [0, 66], "kinetic_energy_percent": {"I": 54, "Hg": 23, "Cu": 22}}, {"branches": 12, "range_cm-1": [89, 145], "kinetic_energy_percent": {"I": 59, "Cu": 33}}], "zero_point_energy_meV_per_atom": 16.7, "vibrational_free_energy_meV_per_atom": {"50 K": 14, "100 K": 5, "200 K": -30, "298 K": -76, "600 K": -263, "1000 K": -571}, "vibrational_entropy_J_per_K_mol_atoms": {"50 K": 12.0, "100 K": 24.7, "200 K": 40.5, "298 K": 50.2, "600 K": 67.4, "1000 K": 80.1}, "isochoric_heat_capacity_J_per_K_mol_atoms": {"50 K": 14.7, "100 K": 21.2, "200 K": 23.9, "298 K": 24.5, "600 K": 24.8, "1000 K": 24.9}, "isochoric_specific_heat_at_298_K_J_per_g_K": 0.205, "mean_on_site_force_constant_N_per_m": {"Cu": 47, "Hg": 63, "I": 75}, "rms_displacement_along_one_axis_at_298_K_Å": {"Cu": 0.172, "Hg": 0.177, "I": 0.145}, "rms_displacement_along_one_axis_at_0_K_Å": {"Cu": 0.059, "Hg": 0.047, "I": 0.045}, "rms_displacement_by_axis_at_298_K_Å": {"Cu": {"c": 0.178, "perpendicular to c": 0.17}, "Hg": {"c": 0.166, "perpendicular to c": 0.182}, "I": {"c": 0.151, "perpendicular to c": 0.142}}}, "ground_state": {"method": "r²SCAN+rVV10", "program": "dft", "energy_above_hull_meV_per_atom": 5, "magnetic_order": "none"}, "notes_on_the_results": {"notes": ["The optical frequencies at Γ are without the shift of the longitudinal modes, which takes none above the highest.", "The zone's boundary is listed only where a wave doubles the cell. The softest mode there has 50% of its kinetic energy on Hg, 39% on I and 11% on Cu. Hg moves furthest."]}, "run_times": {"this_property": ["r²SCAN+rVV10 single point (7 atoms, 256 k-points): 23 s on 4 vCPUs (AMD EPYC).", "r²SCAN+rVV10 single point, 29 runs: from 13 s (7 atoms, 256 k-points) to 55 s (14 atoms, 128 k-points) on 16 vCPUs (AMD EPYC), summing to 15 min.", "r²SCAN DFPT permittivity and Born charges with their ground state (7 atoms, 5×5×5 k-mesh, 7×7×7 k-mesh for the density and further k-points of its own for the field's response): 41 s on 16 vCPUs (AMD EPYC).", "phonopy, phonon spectrum and thermal properties from given force constants (7 atoms): 2 s on 4 vCPUs (AMD EPYC).", "phonopy, phonon density of states from given force constants (7 atoms): 2 s on 4 vCPUs (AMD EPYC).", "phonopy, phonon dispersion from given force constants (7 atoms): 2 s on 4 vCPUs (AMD EPYC).", "Together these used 4.1 vCPU-hours."]}}